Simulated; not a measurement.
{"formula": "NaMg2V3O10", "space_group": "P-1", "property": "large polarons", "method": {"name": "r²SCAN, by Fröhlich's model and Feynman's solution of it, from the band masses, the Born charges and the vibrations at Γ", "program": "dft", "known_error": "In our tests on six simple semiconductors and halides, the electrons' coupling lay within 20% of the value that follows from measurements in five (listed by Devreese, arXiv:cond-mat/0004497) and was half of it in CuCl (whose measured phonon we took from memory), and holes, edges of d or f bands and compounds of Pb, Bi or Po weren't tested."}, "notes": ["Masses are in electron masses, at the polar phonons' energy from each band edge, and α is the Fröhlich coupling. The model leaves out short-range forces, which can trap a carrier whatever its α.", "Here k is in the reciprocal vectors of the cell that is given.", "The remaining notes are on the crystal's structure and ground state.", "In a chromate or an alkali metal's vanadate, the gap in r²SCAN can be too wide, as four were by 15 to 23% in our tests."], "structure": {"cell": {"a": 6.735, "b": 6.76, "c": 9.597, "alpha": 104.83, "beta": 100.33, "gamma": 101.78}, "sites": [["Na", "2i", 0.1447, 0.0206, 0.3678], ["Mg", "2i", 0.2559, 0.4302, 0.7049], ["Mg", "2i", 0.2915, 0.8159, 0.9819], ["V", "2i", 0.2685, 0.3375, 0.0455], ["V", "2i", 0.2729, 0.5727, 0.3861], ["V", "2i", 0.3866, 0.9508, 0.6906], ["O", "2i", 0.0224, 0.2406, 0.0411], ["O", "2i", 0.0582, 0.6345, 0.322], ["O", "2i", 0.2231, 0.3963, 0.4764], ["O", "2i", 0.2267, 0.105, 0.6531], ["O", "2i", 0.2734, 0.7568, 0.7558], ["O", "2i", 0.2871, 0.4964, 0.9333], ["O", "2i", 0.371, 0.1318, 0.9871], ["O", "2i", 0.372, 0.9117, 0.2094], ["O", "2i", 0.4038, 0.481, 0.2429], ["O", "2i", 0.4339, 0.8068, 0.5189]], "relaxed_in": "r²SCAN", "starting_structure": "a measured one from the Crystallography Open Database"}, "values": {"electron_frohlich_coupling": 14.5, "electron_polaron_binding_meV": null, "electron_polaron_mass_m_e": null, "hole_frohlich_coupling": 8.34, "hole_polaron_binding_meV": null, "hole_polaron_mass_m_e": null, "mean_longitudinal_polar_phonon_meV": 68}, "ground_state": {"method": "r²SCAN", "program": "dft", "energy_above_hull_meV_per_atom": 0, "magnetic_order": "none"}, "notes_on_the_results": {"notes": ["ε∞ is 3.47 and ε₀ is 8.46, and 1/ε∞ − 1/ε₀, as a mean over directions, is 0.169. The longitudinal polar modes that screen most lie between 27 and 126 meV. One mean stands for them only roughly.", "Electrons, at the zone-boundary point k = (0, 0.5, −0.5): the conductivity mass is 47, and α uses ⟨√m⟩² = 34. Summed over the polar modes, α is 14.48, and with a mean phonon of 69 meV the length √(ħ/2mω) is 1.3 Å. The polaron is bound by 1720 meV, and its mass is 50000. With the band's anisotropy, the coupling adds to the polaron's mass, to first order, as α = 19.78 would in a round band. By direction and band, the masses run from about 8.7 to 100 or more, so one mass stands for them only roughly. The polaron's binding and mass count as no value, since so strongly coupled a carrier may well trap itself and hop, which a large polaron's model doesn't describe. Many carriers would lie further from the edge than the band was followed, so the conductivity mass and the polaron's mass are rough.", "Holes, at the zone-boundary point k = (0.5, −0.5, 0.5): the conductivity mass is 10, and α uses ⟨√m⟩² = 11. Summed over the polar modes, α is 8.34, and with a mean phonon of 68 meV the length √(ħ/2mω) is 2.3 Å. The polaron is bound by 701 meV, and its mass is 780. With the band's anisotropy, the coupling adds to the polaron's mass, to first order, as α = 11.16 would in a round band. By direction and band, the masses run from about 4.2 to 100 or more, so one mass stands for them only roughly. The polaron's binding and mass count as no value, since so strongly coupled a carrier may well trap itself and hop, which a large polaron's model doesn't describe. Many carriers would lie further from the edge than the band was followed, so the conductivity mass and the polaron's mass are rough.", "Each band within 0.12 eV of an edge is calculated out to 0.4 Å⁻¹ from it, and interpolated smoothly between the calculated directions. The conductivity mass is from the carriers' mean squared speed in those bands, by Boltzmann's weights. Their kT is set to two fifths of the phonons' energy, so that a parabolic band's current would be carried at that energy.", "For the coupling and the range of masses, a band is taken as a parabola in each direction, which understates α and the polaron's mass where it flattens further out. Where it doesn't reach the phonons' energy, the parabola is fitted where it comes nearest to that, and is rough. In the coupling, a split-off band counts by its Boltzmann factor at 300 K, or is left out if it's over 0.04 eV away and flat in some direction. A polaron's mass is the conductivity mass times the factor that Feynman's whole solution gives for the ellipsoid that best fits its band."]}, "run_times": {"this_property": ["r²SCAN DFPT Γ-point phonons, permittivity and Born charges with their ground state (32 atoms, 30 k-points, further k-points of its own for the field's response): 62 s on 16 vCPUs (AMD EPYC).", "r²SCAN single point with band energies, 2 runs (32 atoms, 30 k-points, bands at 189 k-points): 23 to 46 s each on 16 vCPUs (Intel Xeon).", "Together these used 35 vCPU-minutes."]}}